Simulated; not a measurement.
{"formula": "InPS4", "space_group": "I-4", "property": "second-order optical susceptibility", "method": {"name": "r²SCAN perturbation theory to third order, for the electrons at low frequency with the ions held", "program": "The DFT code, with our own scripts for the figures over directions", "known_error": "In our tests on 17 crystals with gaps over 1.5 eV in r²SCAN, a main entry was typically 15% from the one measured with infrared light and at worst 3 times it, in NaNO₂, and small entries were far rougher."}, "notes": ["The response has local fields but no excitons, and keeps r²SCAN's own gap, which is about 2.9 eV on its k-mesh, though a mesh can miss the band edges.", "d is half of χ⁽²⁾, in Voigt's notation with x, y and z along a, b and c. Symmetry, and Kleinman's at low frequency, gives the entries that aren't listed, and all change sign in the inverted crystal.", "A powder's d is Kurtz and Perry's root mean square over orientations, which ignores phase matching. The largest d is a size, without its sign.", "The remaining notes are on the crystal's structure and ground state.", "The gap in r²SCAN is typically 20 to 30% too narrow, by our tests."], "caution": "The crystal's structure or ground state is in some doubt; see the notes after the results.", "structure": {"cell": {"a": 5.757, "c": 9.043}, "sites": [["In", "2a", 0, 0, 0], ["P", "2c", 0, 0.5, 0.25], ["S", "8g", 0.1953, 0.2688, 0.3693]], "relaxed_in": "r²SCAN", "starting_structure": "a measured one from the Crystallography Open Database"}, "values": {"powder_d_pm_per_V": 23.9, "largest_d_with_pump_and_harmonic_polarised_alike_pm_per_V": 32.7, "light_polarised_for_that_d": "at θ = 55° from z and φ = 22° from x", "d_pm_per_V": {"d31": -20.2, "d14": -19.8}, "refractive_indices_for_light_polarised": {"across c": 2.242, "along c": 2.299}, "miller_ratio_pm_per_V": 0.344}, "measured": ["Measured: refractive index 2.4253 (at 508.6 nm, in the basal plane).", "Measured: refractive index 2.5125 (at 508.6 nm, along c).", "Measured: refractive index 2.3784 (at 577 nm, in the basal plane).", "Measured: refractive index 2.475 (at 546 nm, along c)."], "ground_state": {"method": "r²SCAN", "program": "dft", "energy_above_hull_meV_per_atom": 0, "magnetic_order": "none"}, "notes_on_the_results": {"notes": ["Miller's ratio is the powder's d over the cube of the mean linear susceptibility. The run bounds its own numerical error at 0.01 pm/V in an entry of d.", "The remaining notes are on the crystal's structure and ground state.", "Learned potentials relaxed some other structures of this formula and put them higher, and DFT didn't calculate them, so one may still be lower."]}, "run_times": {"this_property": ["r²SCAN DFPT Raman tensors and χ⁽²⁾ with their ground state (6 atoms, 4×4×4 k-mesh, further k-points of its own for the field's response): 37 s on 16 vCPUs (AMD EPYC)."]}}